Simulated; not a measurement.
{"formula": "Na3AuGe4", "space_group": "Pmmn", "property": "Bader charges", "method": {"name": "r²SCAN, with Bader's analysis of the density", "program": "our DFT code", "known_error": "In our tests on over 100 crystals, our DFT code's and VASP's mean charges of an element differed by 0.01 e in the median, and by about 0.3 e at most, in perchlorates, where our DFT code's match a calculation with all the electrons."}, "notes": ["A Bader charge is not an oxidation state: in a salt it's usually smaller, and in an alloy it also counts how the atoms share the space.", "Our own script averages the atoms' charges, and gives any maximum of the density on a bond between two like atoms of a non-metal or metalloid to those atoms.", "Electrons between the atoms, as in an electride, count as an atom's unless the density has a maximum there.", "The values leave out spin–orbit coupling."], "structure": {"origin_choice": 2, "cell": {"a": 5.695, "b": 11.044, "c": 6.003}, "sites": [["Na", "2a", 0.25, 0.25, 0.0487], ["Na", "4e", 0.25, 0.0007, 0.6798], ["Au", "2b", 0.25, 0.75, 0.8168], ["Ge", "4e", 0.25, 0.6273, 0.188], ["Ge", "4f", 0.489, 0.25, 0.5417]], "relaxed_in": "r²SCAN", "starting_structure": "a calculated one from the Alexandria database"}, "values": {"mean_charges_e": {"Na": 0.83, "Au": -0.92, "Ge": -0.39}, "mean_basin_volumes_Å3": {"Na": 10.6, "Au": 31.4, "Ge": 31.4}}, "ground_state": {"method": "r²SCAN", "program": "our DFT code", "energy_above_hull_meV_per_atom": 19, "magnetic_order": "none"}, "notes_on_the_results": {"notes": ["The remaining notes are on the crystal's structure and ground state.", "Another structure of this formula, one built by analogy with a form of K₃AuGe₄, in space group Pmmn too, with much the same sites but 3% larger in volume, lies 5 meV per atom below the crystal."]}, "run_times": {"this_property": ["Our DFT code, r²SCAN single point with Bader charges (16 atoms, 252 k-points): 30 s on 16 vCPUs (Intel Xeon)."]}}